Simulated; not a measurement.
{"formula": "Zr2FeSb", "space_group": "P2_1/m", "property": "electric field gradients and quadrupole couplings", "method": {"name": "r²SCAN", "program": "dft", "known_error": "In our tests on 74 crystals, none a known magnet or with a U, 83 quadrupole couplings lay typically 10% from the measured ones, but small ones can be far off, and in four salts with nearly degenerate d orbitals Fe's Mössbauer splittings were mostly 1.6 to 3 times too large."}, "notes": ["The gradients are for atoms at rest. Vzz is the tensor's principal value of largest size. A coupling is the size of eQVzz/h, for the isotope's tabulated quadrupole moment Q (Stone, IAEA, INDC(NDS)-0833, 2021). A site's number counts its element's sites in the structure's order.", "Spin–orbit coupling is left out, which can move the gradients at and beside Sb. In our tests it moved some heavy elements' by next to nothing, and Bi's in Bi₂Se₃ by over half.", "The gradients are those of the magnetic state, whose order, uneven filling of the orbitals or slight distortion can give a site a gradient or an asymmetry that the structure's symmetry forbids. Where it makes a site's atoms differ, the largest is given. An NQR line leaves out the hyperfine field of that order, which would split it.", "The remaining notes are on the crystal's structure and ground state.", "r²SCAN puts the magnetic metals Cr, Fe and Co too low in energy beside many of their compounds, so one that has been made can seem unstable, most of all where that element is among its competing phases.", "r²SCAN can give a metal moments that are too large, or that the real one lacks, and can choose the wrong order."], "caution": "Some of these results are doubtful; see the notes after them.", "structure": {"cell": {"a": 5.711, "b": 3.861, "c": 7.844, "beta": 109.74}, "sites": [["Zr", "2e", 0.179, 0.25, 0.4066], ["Zr", "2e", 0.7539, 0.25, 0.9437], ["Fe", "2e", 0.1167, 0.25, 0.79], ["Sb", "2e", 0.6201, 0.25, 0.2871]], "relaxed_in": "r²SCAN", "starting_structure": "a calculated one from the Alexandria database"}, "values": {"sites": {"Zr1": {"Vzz_1e21_V_per_m2": 3.7, "asymmetry": 0.33, "isotope": "91Zr", "quadrupole_coupling_size_MHz": 15.7, "highest_NQR_line_MHz": 4.63}, "Zr2": {"Vzz_1e21_V_per_m2": -3.56, "asymmetry": 0.35, "isotope": "91Zr", "quadrupole_coupling_size_MHz": 15.2, "highest_NQR_line_MHz": 4.44}, "Fe": {"Vzz_1e21_V_per_m2": -2.67, "asymmetry": 0.46}, "Sb": {"Vzz_1e21_V_per_m2": 2.42, "asymmetry": 0.83, "Vzz_axis": "at 89° to its shortest bond (to Fe)", "isotope": "121Sb", "quadrupole_coupling_size_MHz": 31.8, "highest_NQR_line_MHz": 8.64}}}, "ground_state": {"method": "r²SCAN", "program": "dft", "energy_above_hull_meV_per_atom": 139, "magnetic_order": "antiferromagnetic"}, "notes_on_the_results": {"notes": ["By Löwdin's projections, Sb's p orbital along the axis of Vzz holds 1.28 electrons, and the two across it 1.29 each on average. These counts move charge from anions to cations, so they compare only between sites with like neighbours, and to about 0.03 electron. In our tests an imbalance of under 0.2 electron followed the gradient poorly.", "At Zr1, Zr2 and Fe, a coarser mesh of k-points may change the gradient by up to a quarter, or by 0.04 × 10²¹ V/m² where it is small.", "Where the asymmetry is near 1, Vzz's sign and axis say little."]}, "run_times": {"this_property": ["r²SCAN single point with electric field gradients, 2 runs (16 atoms, spin-polarised): 3.1 min (320 k-points) and 4.2 min (594 k-points) on 16 vCPUs (Intel Xeon).", "r²SCAN single point (16 atoms, 320 k-points, spin-polarised): 4.7 min on 16 vCPUs (Intel Xeon).", "Together these used 3.2 vCPU-hours."]}}